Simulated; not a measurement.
{"formula": "FrSc(SeO4)2", "space_group": "P-3", "property": "doping limits", "method": {"name": "r²SCAN supercells of the charged native defects, at one k-point, corrected for their size, and set against HSE06's band edges", "program": "VASP 6.6.1, with our DFT code for the band edges and the permittivity, and pydefect 0.10.1 for the correction", "known_error": "Where two crystals' limits differed by 0.75 eV or more, the one with the lower value had reached the higher measured carrier density in 26 of 26 p-type pairs, mostly against three oxides, and 36 of 47 n-type ones, and in wide gaps the limits can be too hopeful by 0.7 eV or more."}, "notes": ["The limits are from vacancies of Fr, Sc, Se and O; the vacancy of a whole SeO₄ ion; interstitial Fr, Sc, Se and O; the antisites O on Fr, O on Sc, O on Se, Fr on O, Sc on O, Sc on Fr, Se on O, Se on Sc and Sc on Se. Net charges are in brackets, with any spin. With its electrons paired, each is taken at its usual charges, or, if it has none, at growing charges of both signs, up to one that is too great for it, and beyond 4 only as far as its ions' full charges lead. Unpaired electrons are tried where one of those states has a level for them. A listed state needn't be the defect's stable one anywhere in the gap, and at a high charge may include carriers that the host traps beside it. No molecular ion was calculated as an interstitial. The supercell has 48 atoms, and its images lie 10.5 Å apart. There, at one mean-value k-point, away from Γ, VASP relaxed 131 defect structures with PBEsol, and then, with r²SCAN, each defect's best at each charge that it held. A relaxation stops, often at its first step in the second functional, once it is predicted to gain under 4 meV more in the first or 8 meV in the second, and that gain is counted. One that runs out of steps may have up to 50 meV left. The size correction (after Kumagai and Oba) uses a static permittivity of 7.2 to 7.3 by axis.", "A limit is the Fermi level at which the first of these native defects costs nothing, and says nothing of whether a dopant dissolves or is shallow.", "The remaining notes are on the crystal's structure and ground state.", "Nearly all the compounds of Fr from which the hull is built are copies of like elements' compounds, so a missing competing phase is likelier than usual.", "The gap in r²SCAN is typically 20 to 30% too narrow, by our tests."], "values": {"host_band_gap_eV": 6.21, "p_type_limit_above_valence_band_eV": null, "n_type_limit_below_conduction_band_eV": null, "growth_for_these_limits": "the one that needs the least gas", "are_only_lower_bounds": true}, "structure": {"cell": {"a": 5.263, "c": 9.144}, "sites": [["Fr", "1a", 0, 0, 0], ["Sc", "1b", 0, 0, 0.5], ["Se", "2d", "1/3", "2/3", 0.304], ["O", "2d", "1/3", "2/3", 0.1271], ["O", "6g", 0.0678, 0.3486, 0.3646]], "relaxed_in": "r²SCAN", "starting_structure": "a guess, made by putting other elements into another crystal's structure, with its cell estimated from like compounds, by learned potentials and a fit to DFT's volumes"}, "ground_state": {"method": "r²SCAN", "program": "our DFT code", "energy_above_hull_meV_per_atom": 0, "magnetic_order": "none"}, "notes_on_the_results": {"notes": ["Aligned by the mean electrostatic potential, HSE06's valence-band top lies 0.83 eV below r²SCAN's, and its conduction-band bottom 0.55 eV above r²SCAN's, whose gap is 4.83 eV with the supercell's settings. These values leave out spin–orbit coupling, which narrows the ground state's gap by 0.04 eV. HSE06 can make a gap this wide too narrow, and both limits too hopeful. In our tests the limits were up to 0.7 eV too hopeful in main-group oxides and nitrides, and the gaps fell shortest in salts, while those of titanates and a tantalate were about right. The chemical potentials are bounded by the crystal's competing phases, calculated in our DFT code with r²SCAN at 0 K, and by O₂ at 1000 K and 1 bar, with free energies from CODATA and the NIST-JANAF tables. Any lower form of its own formula is ignored.", "p-type limit: not settled, since the whole cell rearranged around one form of Sc on Fr (2+), which might pin first. The structures that did settle put it at 1.37 eV or more, counted from the valence-band top into the gap. With the Fermi level at that value, the SeO₄ vacancy (2+) costs nothing. This is with chemical potentials, counted from the elements at 0 K, of −3.85 eV for Fr, −9.58 eV for Sc, −1.04 eV for Se and −0.54 eV for O, in equilibrium with solid SeO₂ from the Materials Project, solid Sc₂(SeO₃)₂(SeO₄) from the Materials Project and solid FrSc(SeO₃)₂ (structure by analogy). By these energies the crystal can't form from O₂ at 1000 K and 1 bar (−1.10 eV for O), so the growth that needs the least of that gas is taken, whether or not it is the best. For p-type doping it is usually the worst. The limit depends on how stable solid FrSc(SeO₃)₂ really is, for which only a predicted structure was used.", "In that growth, with the Fermi level at the valence-band top, the formation energies, in the order in which the donors would pin it, are −2.74 eV for the SeO₄ vacancy (2+), −1.28 eV for the O vacancy (+, spin 1/2), −2.29 eV for the O vacancy (2+), −3.41 eV for Se on O (3+, spin 1/2), −2.10 eV for Fr on O (2+, spin 1/2), −0.97 eV for interstitial Fr (+), −2.77 eV for Fr on O (3+), −0.84 eV for Fr on O (+), −1.51 eV for Se on O (2+), −2.25 eV for interstitial Se (3+, spin 1/2), −2.85 eV for interstitial Se (4+), −1.29 eV for Sc on Fr (2+), −1.65 eV for Se on Sc (3+), −1.07 eV for Se on Sc (2+, spin 1/2), −1.46 eV for Se on O (4+), −0.36 eV for Se on Sc (+), 1.41 eV for O on Se (2+, spin 1), 1.21 eV for Sc on O (+), 1.42 eV for Se on O (+, spin 1/2), 1.83 eV for O on Fr (+, spin 1), 2.54 eV for O on Se (+, spin 1/2) and 7.75 eV for O on Sc (+). Where a defect costs more at a greater charge, by these energies it never takes that charge with the Fermi level in the gap. For interstitial Sc (3+), O on Se (4+), Sc on O (3+), Sc on O (5+), Sc on O (2+), Sc on Fr (+), a lower form of Se on O (4+), Se on O (6+) and Se on O (5+) there is only a rough estimate from PBEsol, by which each would pin the Fermi level later. Around the SeO₄ vacancy (2+), its 3 nearest Sc (at first 3.53 Å away) move about 0.35 Å outwards, and its 3 nearest Fr (at first 4.11 Å away) move by up to 0.3 Å outwards, counted from where the ion's middle was.", "n-type limit: not settled, since the whole cell rearranged around the Sc vacancy (3−), which might pin first. The structures that did settle put it at 1.83 eV or more, counted from the conduction-band bottom into the gap. With the Fermi level at that value, the Fr vacancy (−) costs nothing. This is with chemical potentials, counted from the elements at 0 K, of −3.40 eV for Fr, −8.84 eV for Sc, −1.63 eV for Se and −0.54 eV for O, in equilibrium with solid Fr₂SeO₄ (structure by analogy), solid FrSc(SeO₃)₂ (structure by analogy) and solid Sc₂O₂(SeO₃) from OQMD. By these energies the crystal can't form from O₂ at 1000 K and 1 bar (−1.10 eV for O), so the growth that needs the least of that gas is taken, whether or not it is the best. For p-type doping it is usually the worst. The limit depends on how stable solid Fr₂SeO₄, solid FrSc(SeO₃)₂ and solid Sc₂O₂(SeO₃) really are, for which only a predicted structure was used.", "In that growth, with the Fermi level at the conduction-band bottom, the formation energies, in the order in which the acceptors would pin it, are −1.83 eV for the Fr vacancy (−), −2.38 eV for interstitial O (2−), −2.98 eV for Sc on Se (3−), −1.42 eV for O on Fr (2−, spin 1/2), −1.22 eV for Sc on Se (2−, spin 1/2), −0.54 eV for O on Fr (−, spin 1), −1.41 eV for Se on O (3−, spin 1/2), −1.22 eV for the Se vacancy (5−, spin 1/2), −0.23 eV for interstitial O (−, spin 1/2), −0.30 eV for Se on O (2−), −0.02 eV for O on Se (3−, spin 1/2), 0.42 eV for the Se vacancy (6−), 1.97 eV for O on Se (2−), 1.04 eV for Fr on O (−), 3.08 eV for O on Sc (−) and 4.08 eV for O on Se (−, spin 1/2). Where a defect costs more at a greater charge, by these energies it never takes that charge with the Fermi level in the gap. For O on Fr (3−), a lower form of O on Sc (−), O on Sc (3−), O on Sc (2−), O on Se (4−), O on Se (6−), O on Se (8−), Fr on O (3−), Sc on O (−), Sc on O (3−) and Se on O (4−) there is only a rough estimate from PBEsol, by which each would pin the Fermi level later. Around the Fr vacancy (−), its 12 nearest O (at first 3.25 to 3.74 Å away) move about 0.05 Å outwards.", "Interstitial Se (6+), interstitial Se (5+), O on Fr (3+), O on Sc (3+), O on Sc (2+), O on Se (3+), Sc on Fr (3+) and Se on O (8+) are left out, since each doesn't hold that charge here, and takes electrons from the valence band or from distant atoms. Fr on O (2−) and Se on O (−) are left out, since each doesn't hold that charge here, and gives electrons to the conduction band or to distant atoms. O on Fr (2+) and O on Sc (5−) are left out, since each gave no energy, so a limit may in truth lie deeper in the gap. Whether a defect holds a charge was tested only in PBEsol or r²SCAN, so a state that is left out might be held with the Fermi level between r²SCAN's band edge and HSE06's. One of the runs for O on Fr (3−) gave no usable energy, so a cheaper form may have been missed. A hole or an electron in a wide orbital that is made of a band's own states is taken to move with that band's edge from r²SCAN to HSE06. The formation energies above include that change, which is 1.67 eV for O on Sc (+)."]}, "run_times": {"this_property": ["Our DFT code, r²SCAN single point (12 atoms, 48 k-points): 10 s on 4 vCPUs (Intel Xeon).", "Our DFT code, HSE06 single point (12 atoms, 32 k-points): 19 s on 16 vCPUs (AMD EPYC).", "Our DFT code, r²SCAN single point with band energies (12 atoms, 144 k-points, bands at 4 k-points): 18 s on 4 vCPUs (Intel Xeon).", "Our DFT code, r²SCAN DFPT Γ-point phonons, permittivity and Born charges with their ground state (12 atoms, 48 k-points, 4×4×4 k-mesh for the field's response in a reduced basis, 128-point k-mesh for the sum of the electric susceptibility): 4.0 min on 16 vCPUs (Intel Xeon).", "pydefect, finite-size charge corrections, 170 runs: 1 to 5 s each on 4 vCPUs, summing to 6.2 min.", "Our DFT code, r²SCAN DFPT permittivity and Born charges with their ground state (12 atoms, 48 k-points, 4×4×4 k-mesh for the field's response in a reduced basis, 128-point k-mesh for the sum of the electric susceptibility): 2.0 min on 16 vCPUs (Intel Xeon).", "Our DFT code, RPA@r²SCAN dielectric matrix at one q-point with its ground state (12 atoms, 4 k-points, 915 empty bands, 150 eV screening cutoff): 8 s on 16 vCPUs (AMD EPYC).", "Our DFT code, DD-RSH-CAM single point (12 atoms, 32 k-points): 18 s on 16 vCPUs (AMD EPYC).", "Its runs, timed or not, include those on the perfect crystal, and any on an element, but not those behind its hull of competing phases."]}}